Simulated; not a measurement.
{"formula": "ZnSb", "space_group": "Pbca", "property": "large polarons", "method": {"name": "r²SCAN, by Fröhlich's model and Feynman's solution of it, from the band masses, the Born charges and the vibrations at Γ", "program": "dft", "known_error": "In our tests on six simple semiconductors and halides, the electrons' coupling lay within 20% of the value that follows from measurements in five (listed by Devreese, arXiv:cond-mat/0004497) and was half of it in CuCl (whose measured phonon we took from memory), and holes, edges of d or f bands and compounds of Pb, Bi or Po weren't tested."}, "notes": ["Spin–orbit coupling is left out. Where an edge is made of the levels of Sb, other than s levels, it can change that carrier's mass severalfold, and the other values change with the mass.", "Masses are in electron masses, at the polar phonons' energy from each band edge, and α is the Fröhlich coupling. The model leaves out short-range forces, which can trap a carrier whatever its α.", "Here k is in the reciprocal vectors of the cell that is given."], "caution": "Some of these results are doubtful; see the notes after them.", "values": {"electron_frohlich_coupling": null, "electron_polaron_binding_meV": null, "electron_polaron_mass_m_e": null, "hole_frohlich_coupling": 0.119, "hole_polaron_binding_meV": 2.0, "hole_polaron_mass_m_e": 0.2, "mean_longitudinal_polar_phonon_meV": 17}, "structure": {"cell": {"a": 6.218, "b": 7.732, "c": 8.136}, "sites": [["Zn", "8c", 0.0366, 0.1041, 0.1267], ["Sb", "8c", 0.1416, 0.5832, 0.8913]], "relaxed_in": "r²SCAN", "starting_structure": "a measured one from the Crystallography Open Database"}, "ground_state": {"method": "r²SCAN", "program": "dft", "energy_above_hull_meV_per_atom": 1, "magnetic_order": "none"}, "notes_on_the_results": {"notes": ["ε∞ is 21.74 and ε₀ is 26.9, and 1/ε∞ − 1/ε₀, as a mean over directions, is 0.00888. The longitudinal polar modes that screen most lie between 8 and 25 meV. One mean stands for them only roughly.", "Electrons, at a point near k = (0, 0, 0.4): the conductivity mass is 0.11, and α uses ⟨√m⟩² = 0.12. Summed over the polar modes, α is 0.09, and with a mean phonon of 17 meV the length √(ħ/2mω) is 43.9 Å. The polaron is bound by 1.5 meV, and its mass is 0.12. None of these numbers for the electrons counts as a value, since in r²SCAN another valley at a point near k = (0.27, 0.24, 0.12), or a flat stretch of the band, lies within 0.05 eV of their edge, and the model leaves that out.", "Holes, at a point near k = (0.43, 0, 0): the conductivity mass is 0.19, and α uses ⟨√m⟩² = 0.22. Summed over the polar modes, α is 0.12, and with a mean phonon of 17 meV the length √(ħ/2mω) is 32.3 Å. The polaron is bound by 2.0 meV, and its mass is 0.20. With the band's anisotropy, the coupling is taken to add to the polaron's mass as α = 0.14 would in a round band. By direction and band, the masses run from about 0.11 to 0.53 or more, so one mass stands for them only roughly.", "With so narrow a calculated gap, ε∞ and a light band's mass can be far off, and the polarons' values with them.", "The remaining notes are on the crystal's structure and ground state.", "In r²SCAN, a gap as narrow as this crystal's is often half the real one, or less."]}, "run_times": {"this_property": ["r²SCAN DFPT Γ-point phonons, permittivity and Born charges with their ground state (16 atoms, 96 k-points, 8×8×8 k-mesh for the density and further k-points of its own for the field's response): 6.2 min on 16 vCPUs (AMD EPYC).", "r²SCAN single point with band energies, 3 runs (16 atoms, 72 k-points): from 16 s (bands at 29 k-points) to 40 s (bands at 99 k-points) on 16 vCPUs (Intel Xeon), summing to 87 s.", "r²SCAN single point with band energies, 3 runs (16 atoms, 72 k-points): from 18 s (bands at 1 k-point) to 29 s (bands at 14 k-points) on 4 vCPUs (Intel Xeon), summing to 68 s.", "Together these used 2.1 vCPU-hours."]}}